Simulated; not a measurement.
{"formula": "Mg2Au", "space_group": "Pnma", "property": "orbital make-up of the electronic states", "method": {"name": "r²SCAN, with Löwdin's projections of the states", "program": "our DFT code", "known_error": "In our tests on 61 crystals, our DFT code and VASP agreed within 0.05 eV on a centre and 1 point on a share nine times in ten, but another choice of orbitals often changes a share by 10 to 60% of itself, and typically moves a centre by 0.1 eV, or by 0.3 for an early metal's d and 0.7 for a metal's p."}, "notes": ["Our DFT code projects the states on free atoms' orbitals, made orthogonal by Löwdin's method, and our own script averages over energy, so counts and shares are approximate.", "A shell's centre is the mean energy of the middle 80% of its filled states, over all its element's atoms, and its marks are the means around their 10% and 90% points. Its count includes its share of the bonds, so a formally empty shell has one too.", "Energies are from the Fermi level, and states are counted down to −12 eV. A shell may have gaps between its marks, so its centre is a mean and needn't be a level. Weight in a distant band can pull a mark far out, and the centre too.", "Densities of states are of both spins, and are converged to about 5%, except beside narrow peaks and in dips. Those at the Fermi level are averaged over about 0.1 eV, so beside a steep edge they take in its tail.", "These states are calculated without spin–orbit coupling, which would split Au 5d."], "caution": "Some of these results are doubtful; see the notes after them.", "structure": {"cell": {"a": 6.098, "b": 4.447, "c": 8.403}, "sites": [["Mg", "4c", 0.0389, 0.25, 0.1998], ["Mg", "4c", 0.1709, 0.25, 0.5619], ["Au", "4c", 0.2268, 0.25, 0.8839]], "relaxed_in": "r²SCAN", "starting_structure": "a measured one from the Crystallography Open Database"}, "values": {"filled_shells": {"Au 5d": {"electrons_per_atom": 9.8, "centre_eV": -5.16, "lower_mark_eV": -5.7, "upper_mark_eV": -4.5}}, "states_at_the_fermi_level_per_eV_per_atom": 0.34, "mean_states_per_eV_per_atom_in_ranges_from_the_fermi_level": {"−1.5 to 0 eV": 0.31, "−0.3 to 0 eV": 0.33, "0 to 0.3 eV": 0.34, "0 to 1.5 eV": 0.28}, "shares_at_the_fermi_level_percent": {"Au 5d": 3, "the rest": 97}, "states_at_the_fermi_level_per_eV_per_atom_of_its_element": {"Au 5d": 0.036}}, "ground_state": {"method": "r²SCAN", "program": "our DFT code", "energy_above_hull_meV_per_atom": 0, "magnetic_order": "none"}, "notes_on_the_results": {"notes": ["Within 1.5 eV of the Fermi level the density of states, per eV and atom and averaged over about 0.1 eV, is highest (0.35) at −0.85 eV. Within 1.5 eV of the Fermi level it is lowest (0.24) at +0.85 eV.", "The rest of the states lies in shells that aren't named, such as most elements' outer s, or in no orbital, as between the atoms. At the Fermi level it is so large that the named shells are a poor description. Most metals' empty p shells aren't projected on, so their neighbours' counts and shares take in part of that weight."]}, "run_times": {"this_property": ["Our DFT code, r²SCAN single point with density of states (12 atoms, 240 k-points, 1,320-point k-mesh for the density of states): 49 s on 16 vCPUs (Intel Xeon)."]}}